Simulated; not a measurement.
{"material": "amorphous Si₃₇Hf₃₆Zr₂₇ oxide", "family": "amorphous high-κ oxides", "design": {"base": "Hf", "second": "Zr", "second_percent": 27, "third": "Si", "third_percent": 37, "fourth": null, "fourth_percent": 0, "nitrogen": 0}, "nominal_atomic_percent": {"Hf": 12.0, "O": 66.67, "Si": 12.33, "Zr": 9.0}, "method": "One cell of this glass, which learned potentials quenched from the melt and DFT then relaxed. One cell's values scatter about the glass's. Springs kept the hot anions from pairing. So fast a quench leaves more disorder than a real glass has, and the composition may really crystallise or unmix. VASP then calculated the cells in r²SCAN+rVV10 at one k-point, without spin. A cell counts as relaxed if no force is over 0.15 eV/Å. A learned potential proposes how the ions follow a strain or a field, and directions in which it slides are pinned. That can leave one cell's modulus a fifth too high. The moduli are Voigt's averages, an upper bound. Neighbours are counted within 1.32 times the cation's usual distance to its three nearest anions, and their means are over the cations. The mean bond length averages each kind of bond's median. The formation energy is from the elements' crystals and molecules, whose runs had their own cutoff and k-meshes, with no correction. The electrons' responses are plain r²SCAN's. The spectrum is of independent electrons on a finer mesh, with the empty bands raised by HSE06's shift. Tauc's line is fitted where α is 30,000 to 200,000 per cm, and no gap is given where it ends well below the cells' lowest transitions. The index is at 633 nm, from ε∞ in a finite field, with that spectrum's dispersion.", "check_against_measurements": {"summary": "Against measurements on dense films and bulk glasses of oxides and oxynitrides, this method's mean error, and its root-mean-square error in a change, were: density 1% low and 5% (45 cases); Young's modulus 18% low and 21% (29 cases); index 1% high and 3% (34 cases); dielectric constant κ 3% low and 37% (76 cases); Tauc gap 13% low and 23% (31 cases, and 1 with no value). Over amorphous materials of all sorts, they were 1% high and 2% for 50 bond lengths, and 1% high and 13% for 53 coordination numbers. No formation energy or thermal conductivity was compared.", "properties": {"density": {"bar": "met", "least_change_taken_as_resolved": "12%"}, "Young's modulus": {"bar": "missed, with an error in a change of 21% (23% among films), against a bar of 11% and 64% for predicting no change", "least_change_taken_as_resolved": "26%"}, "refractive index": {"bar": "missed, with an error in a change of 4.1% among films, against a bar of 3.5% and 19% for predicting no change", "least_change_taken_as_resolved": "7%"}, "dielectric constant κ": {"bar": "missed, with an error in a change of 37% (45% among films), against a bar of 15% and 90% for predicting no change", "least_change_taken_as_resolved": "57%"}, "Tauc gap": {"bar": "missed, with an error in a change of 23%, against a bar of 9% and 39% for predicting no change", "least_change_taken_as_resolved": "26%"}, "mean bond length": {"bar": "missed, with an error in a change of 2.7% among films, against a bar of 2% and 22% for predicting no change", "least_change_taken_as_resolved": "4%"}, "mean coordination number": {"bar": "missed, with an error in a change of 13% (15% among films), against a bar of 10% and 69% for predicting no change", "least_change_taken_as_resolved": "17%"}}}, "atoms_in_the_cell": {"Hf": 12, "O": 68, "Si": 13, "Zr": 9}, "density_g_per_cm3": 5.499, "youngs_modulus_gpa": 87.638, "mean_coordination": 5.324, "mean_bond_length_angstrom": 1.972, "formation_energy_ev_per_atom": -3.373, "static_dielectric_constant": 12.197, "refractive_index": 1.877, "tauc_gap_ev": 5.206, "bulk_modulus_gpa": 73.084, "shear_modulus_gpa": 33.703, "electronic_dielectric_constant": 3.436, "hse06_gap_between_levels_at_gamma_ev": 4.8, "failures": [], "structure_from_the_learned_potential": {"cubic_cell_side_angstrom": 11.021, "positions_angstrom": {"Hf": [[2.352, 4.936, 2.287], [3.125, 8.35, 1.133], [5.984, 10.121, 10.343], [6.827, 5.189, 5.894], [4.909, 4.117, 8.864], [8.793, 8.422, 10.156], [6.601, 6.251, 10.784], [8.951, 0.067, 8.426], [2.147, 10.375, 5.85], [10.694, 4.596, 4.851], [8.834, 6.996, 3.916], [2.172, 5.787, 9.914]], "O": [[1.34, 8.753, 4.963], [2.69, 3.107, 6.526], [7.264, 4.643, 0.852], [4.211, 8.674, 2.91], [10.848, 6.681, 4.262], [3.563, 0.417, 6.927], [6.691, 9.869, 1.386], [10.772, 3.005, 6.119], [10.119, 10.771, 1.636], [2.797, 10.795, 4.01], [2.004, 7.206, 2.783], [3.497, 5.411, 4.174], [0.897, 4.256, 3.324], [4.75, 5.082, 1.988], [9.528, 4.49, 8.316], [10.819, 8.564, 2.71], [8.367, 7.887, 1.098], [2.451, 0.433, 9.462], [8.152, 10.366, 10.103], [2.695, 6.433, 7.857], [8.403, 2.028, 9.074], [8.973, 8.169, 5.556], [5.119, 4.709, 6.971], [1.958, 9.186, 7.666], [6.3, 0.968, 0.149], [6.735, 3.429, 4.568], [4.273, 9.512, 0.081], [6.789, 5.773, 3.829], [2.495, 8.037, 9.77], [10.999, 0.886, 4.394], [4.581, 2.138, 8.391], [0.241, 6.106, 9.546], [9.306, 3.03, 3.899], [9.292, 0.898, 6.505], [5.938, 2.674, 2.122], [9.168, 5.486, 2.62], [2.911, 4.104, 9.028], [6.687, 9.034, 6.524], [4.962, 5.893, 9.818], [1.571, 9.656, 0.969], [5.331, 0.044, 3.493], [5.718, 10.817, 8.53], [10.628, 8.827, 10.912], [7.201, 8.256, 3.442], [8.798, 8.918, 8.07], [5.861, 7.291, 1.419], [5.267, 6.979, 5.49], [10.713, 10.791, 9.0], [5.099, 3.374, 10.9], [8.34, 2.219, 1.539], [0.797, 2.63, 9.554], [6.16, 1.105, 6.377], [7.054, 4.1, 9.258], [8.803, 5.415, 5.24], [1.411, 4.47, 0.365], [7.447, 6.649, 7.187], [4.463, 8.314, 7.729], [4.291, 9.388, 5.402], [0.172, 2.267, 1.208], [0.98, 0.78, 6.777], [8.652, 6.338, 9.957], [9.943, 4.084, 10.786], [6.734, 8.19, 10.054], [7.729, 3.443, 6.824], [1.093, 5.32, 6.024], [8.078, 0.732, 3.683], [3.215, 3.144, 1.887], [2.91, 6.42, 0.662]], "Si": [[5.024, 0.828, 7.5], [9.889, 5.294, 9.685], [10.779, 1.44, 5.895], [2.948, 7.99, 8.169], [8.032, 8.123, 6.825], [8.28, 3.489, 8.312], [5.24, 8.39, 6.305], [10.971, 9.462, 1.373], [4.19, 10.03, 3.862], [7.043, 8.382, 1.868], [4.703, 3.523, 1.471], [0.852, 7.809, 3.763], [0.364, 3.253, 10.985]], "Zr": [[6.69, 0.708, 2.252], [1.365, 9.962, 9.682], [7.645, 1.867, 5.338], [7.852, 4.093, 2.838], [10.076, 1.491, 2.654], [2.284, 2.113, 8.224], [7.185, 2.762, 10.975], [2.951, 4.986, 6.16], [5.016, 6.579, 3.396]]}}, "structure_relaxed_by_dft": {"cubic_cell_side_angstrom": 11.007, "positions_angstrom": {"Hf": [[2.338, 4.923, 2.28], [3.127, 8.331, 1.121], [5.976, 10.108, 10.325], [6.813, 5.186, 5.871], [4.902, 4.105, 8.844], [8.784, 8.404, 10.151], [6.57, 6.229, 10.754], [8.921, 0.064, 8.426], [2.132, 10.385, 5.84], [10.671, 4.59, 4.847], [8.832, 7.012, 3.887], [2.19, 5.775, 9.9]], "O": [[1.364, 8.736, 4.962], [2.672, 3.082, 6.501], [7.249, 4.642, 0.848], [4.198, 8.681, 2.904], [10.84, 6.659, 4.26], [3.556, 0.41, 6.924], [6.663, 9.851, 1.374], [10.722, 3.004, 6.128], [10.096, 10.755, 1.652], [2.799, 10.812, 4.009], [2.013, 7.189, 2.783], [3.489, 5.388, 4.159], [0.876, 4.235, 3.308], [4.764, 5.069, 1.986], [9.516, 4.496, 8.306], [10.797, 8.541, 2.722], [8.36, 7.88, 1.119], [2.456, 0.437, 9.463], [8.142, 10.344, 10.109], [2.695, 6.423, 7.837], [8.376, 2.038, 9.061], [8.977, 8.15, 5.543], [5.104, 4.695, 6.945], [1.965, 9.187, 7.661], [6.3, 0.973, 0.138], [6.73, 3.426, 4.543], [4.26, 9.514, 0.073], [6.779, 5.778, 3.818], [2.499, 8.016, 9.767], [11.0, 0.867, 4.419], [4.587, 2.135, 8.375], [0.251, 6.112, 9.542], [9.298, 3.025, 3.906], [9.269, 0.885, 6.511], [5.941, 2.668, 2.118], [9.166, 5.48, 2.611], [2.905, 4.088, 9.003], [6.688, 9.021, 6.498], [4.91, 5.886, 9.802], [1.571, 9.638, 0.984], [5.352, 0.051, 3.495], [5.747, 10.807, 8.501], [10.609, 8.81, 10.913], [7.169, 8.254, 3.445], [8.78, 8.906, 8.065], [5.835, 7.28, 1.418], [5.249, 6.969, 5.483], [10.685, 10.775, 8.997], [5.103, 3.371, 10.879], [8.347, 2.222, 1.538], [0.773, 2.626, 9.529], [6.144, 1.108, 6.345], [7.037, 4.123, 9.237], [8.785, 5.411, 5.215], [1.415, 4.458, 0.356], [7.442, 6.635, 7.174], [4.465, 8.308, 7.728], [4.287, 9.388, 5.396], [0.18, 2.256, 1.204], [0.973, 0.783, 6.806], [8.633, 6.331, 9.95], [9.925, 4.087, 10.777], [6.721, 8.17, 10.059], [7.705, 3.442, 6.806], [1.09, 5.307, 6.023], [8.09, 0.731, 3.673], [3.213, 3.136, 1.886], [2.917, 6.395, 0.671]], "Si": [[5.022, 0.825, 7.481], [9.881, 5.3, 9.674], [10.759, 1.434, 5.919], [2.946, 7.978, 8.162], [8.031, 8.11, 6.814], [8.264, 3.5, 8.292], [5.231, 8.384, 6.297], [10.956, 9.447, 1.385], [4.191, 10.035, 3.859], [7.02, 8.369, 1.867], [4.704, 3.512, 1.466], [0.861, 7.789, 3.77], [0.358, 3.246, 10.966]], "Zr": [[6.702, 0.705, 2.232], [1.361, 9.956, 9.672], [7.642, 1.862, 5.321], [7.845, 4.092, 2.829], [10.084, 1.495, 2.671], [2.283, 2.112, 8.214], [7.2, 2.762, 10.952], [2.949, 4.965, 6.146], [5.0, 6.577, 3.388]]}}, "run_times": ["melt and quench on the learned potential PET-MAD-S 1.6 (with VASP's single points, to correct its pressure), 6 runs (99 to 102 atoms): 6,014 to 6,868 s each on 4 vCPUs (AMD EPYC).", "r²SCAN+rVV10 relaxation in VASP, 6 runs (99 to 102 atoms): 205 to 363 s each on 16 vCPUs (AMD EPYC, Intel Xeon).", "r²SCAN response to a field in VASP, 4 runs (99 to 102 atoms): 713 to 1,386 s each on 16 vCPUs (AMD EPYC, Intel Xeon).", "r²SCAN+rVV10 force constants in VASP, 4 runs (99 to 102 atoms): 366 to 1,478 s each on 16 vCPUs (AMD EPYC).", "r²SCAN+rVV10 elastic constants in VASP, 6 runs (99 to 102 atoms): 659 to 1,169 s each on 16 vCPUs (AMD EPYC, Intel Xeon).", "HSE06 levels in VASP, 4 runs (99 to 102 atoms): 84 to 389 s each on 16 vCPUs (AMD EPYC).", "r²SCAN optical spectrum in VASP, 4 runs (99 to 102 atoms): 334 to 782 s each on 16 vCPUs (Intel Xeon)."]}